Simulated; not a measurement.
{"film": "amorphous In–Si oxide (In:Si = 5:1)", "defect": "one added H", "series": "Added H atoms in amorphous In–Si oxide (In:Si = 5:1), from site to site", "method": "Plane-wave PAW DFT in our DFT code, at the one k-point (¼, ¼, ¼) and at the film's own fixed lattice. r²SCAN found the structures, with the middle of a smooth cutoff at 330 eV in the searches and then at 540 eV. HSE06, DD-PBE0 and HISS are single points at those structures, at 510 eV. DD-PBE0 has 1/ε∞ = 0.274 of exact exchange, by the film's calculated ε∞, and HISS is a double range-separated hybrid. An even number of electrons was relaxed without spin, and then tested for a lower magnetic state in r²SCAN, but in the hybrids only at saddles with a narrow gap. \"HSE06, relaxed\" is no single point, but has each structure converged again in HSE06. At each charge DFT relaxed starting structures about the site, and for a full shell that stayed there a learned potential proposed more. The lowest form at the site was taken, which needn't be the lowest in the cell. Where hops were searched, it then settled, step by step, into any lower minimum that it reaches with its electrons kept, either over less than 0.2 eV or, if that minimum is no hop away, by a way no higher than its lowest hop. Values are for the settled form unless they say otherwise. H was searched throughout one sphere, of radius 3.5 Å about an O, so its forms lie at different places. At +1 it's a hydroxyl. At −1 it was searched as H⁻ on metal, and separately as a hydroxyl beside two electrons that metals trap within 4.2 Å of the H, and a level takes the lower of those in each method unless it says otherwise. That second search mostly began by drawing two metals together as the O between them made way, or by making room for a lone pair on any Sn, Sb or Ge. It had no learned potential, hops or settling, so how fast its form arises is unknown, and charge 0 wasn't started from it. A hop moves an O or H by over 1.5 Å to another site, or changes what an H is bonded to. It keeps any trapped electrons at every minimum and saddle on its way, and in r²SCAN has a barrier back of at least 0.15 eV. Its barrier is r²SCAN's highest saddle over the start, with no zero-point energy or correction for images. Where it has several, those within 0.1 eV of that one were tested too, and some lower ones, as where its prefactor is large. Its rate adds the waiting time over any of them that lengthens the wait by a quarter or more in some method. An untested one may still be the slowest. A rate is along that one way, and counts no time in any minimum but the start. A hop's end may fall further. A single hop may be undone, so these aren't the activation energies of diffusion. Climbing-image nudged elastic bands (NEBs) ran towards the likeliest neighbouring minima. A saddle was sought at each hump, and any that converged was relaxed down both sides, until saddles, or NEBs with no hump, joined the two ends, or a few rounds had run. The lowest hops found are given, with each sort of end in turn. Rates are from harmonic transition-state theory with quantum modes and no thermal expansion, times Skodje and Truhlar's tunnelling factor for a parabolic barrier. A prefactor is one saddle's rate divided by exp(−barrier/kT), so it includes the zero-point energy, which the barrier leaves out. Every method's rate has r²SCAN's prefactor, in which any other mode within 15 cm⁻¹ of zero counts as 15. The modes are the whole cell's, at the lower cutoff. Structures and charges are r²SCAN's. A metal counts as bonded to O and to H within 2.65 and 2.45 Å for In and 2.15 and 1.95 Å for Si. A bond to O is broken or made if it passes that by 0.15 Å on both sides. Coordinates are in Å from the O, the vacant site, the H or the middle of two H.", "film's_making": "The film is modelled by 6 cubic and periodic cells of 155 atoms, with no surface and no hydrogen of their own. They're fully oxidised (In at +3, Si at +4), so no cation dopes them, and they have no carriers. A learned potential cooled each from a melt, at 30 K/ps from 1,900 to 700 K, at no pressure. Its cations began mixed at random, and cells so small can't show whether they would separate. r²SCAN relaxed the cells to zero pressure, though a cube keeps a shear stress, mostly of 1 to 2 GPa, and aged them: it put a vacancy (neutral, and +2) or a proton at each O, or a hydride beside each metal atom, relaxed, undid that and relaxed again, and kept forms that were over 0.04 eV lower with no O–O or metal–metal bond. A wider search can still find lower ones. A sputtered or ALD film isn't made so, and its structure may differ.", "known_errors": "A random sample of defects was repeated, across some tens of amorphous oxides of In or Sn with various other cations. At the same structures, 55 r²SCAN barriers differed in VASP by 0.04 eV (root mean square; 5% of their mean). Against the RPA at the same structures, 227 barriers differed by 14% of their mean in r²SCAN, 8% in HSE06, 7% in DD-PBE0 and 18% in HISS (root mean squares). On average r²SCAN's were 7% lower, and HISS's 7% higher. The following tests are of the same methods in amorphous In–Ga–Zn oxides, and not in this film. At 34 sites r²SCAN's search was repeated with twice the effort and another seed. Of their 50 lowest barriers, 37 stayed within 0.05 eV. The rest moved by a median of 24%, and three several-fold, mostly as the defect began in another form. At the full cutoff and with opposite finite differences, 12 hops' r²SCAN prefactors moved by 0.08 of a decade (root mean square; 20%), but the harmonic approximation itself wasn't tested. Converged again in cells eight times as large, in r²SCAN at the lower cutoff, 61 barriers moved by 0.10 eV (root mean square; 12% of their mean), and most where the defect rearranges the film widely. Nine more had saddles whose filled level lay over r²SCAN's conduction edge or within 0.3 eV of it, and at least four of those ionised. Even with their electrons kept at the defect, the nine fell by 25% on average (17% in HSE06 at those structures), and two by over 75%. ", "lab_check": "Nothing that this method gives for defects in this film has been checked against measurements. Against six measured amorphous oxides with Sn or Mg, HSE06's gaps were on average 31% too narrow, and HISS's and DD-PBE0's 12 and 15% off (root mean squares). What follows is of the same method in oxides of In, Ga and Zn alone. We found no measurement of single hops in a film, or of H⁻'s, so only H⁺'s long-range diffusion was tested. For H⁺ in crystalline In₂O₃, HSE06's diffusivity at 450 °C was 6 times the measured one, within our bar of 30 times, but its activation energy was 44% (0.21 eV) too high, which misses our bar of 25%. In amorphous InGaZnO₄, HSE06's diffusivity (a geometric mean of eight cells) was off from four measured ones by a factor of 12 (from the logarithms' root mean square), within the bar of 30, being about 12 times too low at 100 °C and 19 times too high at 400. Its activation energy was 54% (0.44 eV) over the slope through those four, which misses the bar of 25%, and the other methods' were 46 to 68% over. The search was widened after the first comparison, in which HSE06 had a factor of 14 and 61%. The four are from one study, by way of a later paper's figure, of films rich in H whose ratio we took to be 1:1:1, and don't lie on one line: deuterium's slope up to 200 °C is 0.89 eV, and H's from 300 °C is 1.29. In crystalline ZnO, where we set no bar as measured slopes disagree, HSE06's diffusivity at 300 °C was about 85 times two measured ones, which traps may lower. Models of films' anneals and transistors' drift that were built on like calculations have missed their tests against measurements.", "cell": {"atoms": "In50 Si10 O95", "side_Å": 12.71, "film's_density_g/cm³": 6.14}, "site": "cell 2, site 101, an O that was chosen at random, apart from its cell's others", "charges": [{"charge": "+1", "start": {"hydrogen_is": "a hydroxyl", "hydrogen": [{"nearest_O_Å": 0.976, "next_O_Å": 2.29, "between_those_O_Å": 3.25, "nearest_O's_metals": "In at 2.30 Å (6 O), In at 2.31 Å (6 O), In at 2.46 Å (6 O)", "Bader_charge_e": 0.59}]}, "search": "15 relaxations at neighbouring places, 31 NEBs and 30 saddles", "hops": [{"hop": "the proton moves to another O", "saddles_on_the_way": 1, "H_moves_Å": [1.4], "film's_change": {"furthest_move": "In by 0.26 Å", "bonds_broken": "2 In–O"}, "saddle": {"its_unstable_mode_moves_most": "H", "hydrogen": [{"nearest_O_Å": 1.183, "next_O_Å": 1.32, "between_those_O_Å": 2.51, "nearest_O's_metals": "Si at 1.65 Å (4 O), In at 2.33 Å (5 O)", "Bader_charge_e": 0.62}], "atoms_within_3.5_Å_of_the_moving_H_xyz": "H 0.00 0.00 0.00; O 0.42 -0.81 -0.75; O -0.47 0.85 0.90; Si 1.59 -1.69 0.01; O 1.81 -1.02 1.46; O -2.51 -0.15 -0.90; In -2.03 1.85 -0.38; O -0.51 1.56 -2.37; In 0.17 -0.24 2.91; In 1.00 0.14 -2.80; O 2.60 0.63 -1.50; In 0.76 2.68 1.31; In -2.73 -1.28 0.86; O 0.90 -3.16 0.26; O -1.65 -1.28 2.63; O -0.56 3.38 -0.24", "imaginary_wavenumber_cm⁻¹": 890}, "end": {"hydrogen_is": "a hydroxyl", "hydrogen": [{"nearest_O_Å": 0.974, "next_O_Å": 2.17, "between_those_O_Å": 2.96, "nearest_O's_metals": "Si at 1.69 Å (4 O), In at 2.42 Å (5 O), In at 2.56 Å (7 O)", "Bader_charge_e": 0.63}]}, "end_over_the_start_eV": {"r²SCAN": 0.53, "HSE06": 0.58, "DD-PBE0": 0.6, "HISS": 0.63, "HSE06, relaxed": 0.58}, "barrier_eV": {"r²SCAN": 0.7, "HSE06": 0.77, "DD-PBE0": 0.8, "HISS": 0.9, "HSE06, relaxed": 0.76}, "barrier's_range_across_methods": {"eV": 0.21, "percent_of_their_mean": 26}, "zero-point_change_eV": -0.15, "rates": {"100 °C": {"prefactor_THz": 2900.0, "log10_of_the_rate_per_second": {"r²SCAN": 6.0, "HSE06": 5.1, "DD-PBE0": 4.7, "HISS": 3.3, "HSE06, relaxed": 5.1}, "range_in_decades": 2.8, "H's_rate_over_D's": 2.9}, "250 °C": {"prefactor_THz": 940.0, "log10_of_the_rate_per_second": {"r²SCAN": 8.3, "HSE06": 7.5, "DD-PBE0": 7.3, "HISS": 6.3, "HSE06, relaxed": 7.6}, "range_in_decades": 2.0, "H's_rate_over_D's": 2.4}, "400 °C": {"prefactor_THz": 510.0, "log10_of_the_rate_per_second": {"r²SCAN": 9.5, "HSE06": 8.9, "DD-PBE0": 8.7, "HISS": 8.0, "HSE06, relaxed": 9.0}, "range_in_decades": 1.5, "H's_rate_over_D's": 2.1}}}, {"hop": "the proton moves to another O", "saddles_on_the_way": 2, "H_moves_Å": [3.37], "film's_change": {"furthest_move": "O by 0.49 Å", "bonds_broken": "1 In–O"}, "saddle": {"its_unstable_mode_moves_most": "O", "hydrogen": [{"nearest_O_Å": 1.1, "next_O_Å": 1.43, "between_those_O_Å": 2.51, "nearest_O's_metals": "In at 2.11 Å (6 O), In at 2.18 Å (6 O), In at 2.38 Å (5 O)", "Bader_charge_e": 0.62}], "moving_O's_metals": "In at 2.09 Å (5 O), In at 2.18 Å (5 O)", "atoms_within_3.5_Å_of_the_moving_O_xyz": "O 0.00 0.00 0.00; H -1.30 0.00 0.58; In -0.53 1.09 -1.70; In -0.63 -2.00 -0.61; O -2.36 -0.13 0.85; O 0.18 -2.23 1.34; In 1.84 -1.06 1.68; O -0.67 -0.93 -2.48; O 1.16 2.44 -1.53; O -1.84 2.47 -0.54; In 2.55 2.01 -0.01", "imaginary_wavenumber_cm⁻¹": 194}, "end": {"hydrogen_is": "a hydroxyl", "hydrogen": [{"nearest_O_Å": 0.981, "next_O_Å": 2.19, "between_those_O_Å": 3.06, "nearest_O's_metals": "In at 2.21 Å (6 O), In at 2.21 Å (6 O)", "Bader_charge_e": 0.6}]}, "end_over_the_start_eV": {"r²SCAN": 0.76, "HSE06": 0.76, "DD-PBE0": 0.76, "HISS": 0.77}, "barrier_eV": {"r²SCAN": 0.94, "HSE06": 0.85, "DD-PBE0": 0.85, "HISS": 0.85}, "barrier's_range_across_methods": {"eV": 0.09, "percent_of_their_mean": 10}, "zero-point_change_eV": -0.04, "rates": {"100 °C": {"prefactor_THz": 4.4, "log10_of_the_rate_per_second": {"r²SCAN": 0.0, "HSE06": 1.2, "DD-PBE0": 1.1, "HISS": 1.1}, "range_in_decades": 1.2, "H's_rate_over_D's": 2.2}, "250 °C": {"prefactor_THz": 2.5, "log10_of_the_rate_per_second": {"r²SCAN": 3.4, "HSE06": 4.2, "DD-PBE0": 4.2, "HISS": 4.2}, "range_in_decades": 0.9, "H's_rate_over_D's": 1.8}, "400 °C": {"prefactor_THz": 1.7, "log10_of_the_rate_per_second": {"r²SCAN": 5.2, "HSE06": 5.9, "DD-PBE0": 5.9, "HISS": 5.9}, "range_in_decades": 0.7, "H's_rate_over_D's": 1.6}}, "notes": ["At the saddle, a run in relaxed HSE06 failed.", "At the end, relaxing in HSE06 led to another structure, with a move of 0.5 Å, so that has no value."]}, {"hop": "the proton moves to another O", "saddles_on_the_way": 3, "H_moves_Å": [3.56], "film's_change": {"furthest_move": "O by 0.68 Å", "move_over_0.5_Å": "5 O", "bonds_broken": "4 In–O"}, "saddle": {"its_unstable_mode_moves_most": "H", "hydrogen": [{"nearest_O_Å": 1.217, "next_O_Å": 1.28, "between_those_O_Å": 2.44, "nearest_O's_metals": "In at 2.18 Å (6 O), In at 2.20 Å (5 O), In at 2.38 Å (6 O)", "Bader_charge_e": 0.6}], "atoms_within_3.5_Å_of_the_moving_H_xyz": "H 0.00 0.00 0.00; O 0.48 0.94 0.61; O -0.04 -0.90 -0.92; In 1.70 0.38 -1.36; O 2.51 -0.89 0.22; In 0.96 -2.50 0.33; O 0.79 -1.34 2.39; In -1.07 2.36 1.23; In 2.15 0.33 1.89; In -1.33 -0.35 -2.74; O 0.31 1.01 -2.90; O -1.90 -1.18 2.25; O -2.65 0.98 -1.72; O -2.82 1.25 1.30; O -0.21 3.47 -0.26", "imaginary_wavenumber_cm⁻¹": 1185}, "end": {"hydrogen_is": "a hydroxyl", "hydrogen": [{"nearest_O_Å": 0.977, "next_O_Å": 2.15, "between_those_O_Å": 2.85, "nearest_O's_metals": "In at 2.24 Å (6 O), In at 2.26 Å (5 O), In at 2.44 Å (6 O)", "Bader_charge_e": 0.6}]}, "end_over_the_start_eV": {"r²SCAN": 0.69, "HSE06": 0.66, "DD-PBE0": 0.66, "HISS": 0.63, "HSE06, relaxed": 0.66}, "barrier_eV": {"r²SCAN": 0.98, "HSE06": 0.95, "DD-PBE0": 0.97, "HISS": 1.01, "HSE06, relaxed": 0.95}, "barrier's_range_across_methods": {"eV": 0.06, "percent_of_their_mean": 6}, "zero-point_change_eV": -0.12, "rates": {"100 °C": {"prefactor_THz": 1000.0, "log10_of_the_rate_per_second": {"r²SCAN": 1.8, "HSE06": 2.1, "DD-PBE0": 1.9, "HISS": 1.4, "HSE06, relaxed": 2.2}, "range_in_decades": 0.8, "H's_rate_over_D's": 5.8}, "250 °C": {"prefactor_THz": 240.0, "log10_of_the_rate_per_second": {"r²SCAN": 5.0, "HSE06": 5.2, "DD-PBE0": 5.0, "HISS": 4.7, "HSE06, relaxed": 5.2}, "range_in_decades": 0.6, "H's_rate_over_D's": 3.4}, "400 °C": {"prefactor_THz": 120.0, "log10_of_the_rate_per_second": {"r²SCAN": 6.8, "HSE06": 6.9, "DD-PBE0": 6.8, "HISS": 6.5, "HSE06, relaxed": 7.0}, "range_in_decades": 0.4, "H's_rate_over_D's": 2.6}}}]}, {"charge": "−1", "start": {"hydrogen_is": "H on metal", "hydrogen": [{"nearest_O_Å": 2.792, "its_metals": "In at 1.74 Å (4 O)", "Bader_charge_e": -0.36}]}, "search": "22 relaxations at neighbouring places, 15 NEBs and 21 saddles", "ionising": "It can give electrons to the conduction band, as it becomes a hydroxyl. In r²SCAN the lowest such way found has its top 0.80 eV over the start. That is only an upper bound, and has no rate, since the band lies well over its true edge at this k-point.", "hops": [{"hop": "H moves among the metals", "saddles_on_the_way": 2, "at_the_highest": "a rearrangement on the way", "H_moves_Å": [4.4], "film's_change": {"furthest_move": "O by 1.50 Å", "move_over_0.5_Å": "9 O and 1 In", "bonds_broken": "5 In–O", "bonds_made": "6 In–O"}, "saddle": {"its_unstable_mode_moves_most": "H", "hydrogen": [{"nearest_O_Å": 2.455, "its_metals": "In at 1.76 Å (5 O)", "Bader_charge_e": -0.39}], "atoms_within_3.5_Å_of_the_moving_H_xyz": "H 0.00 0.00 0.00; In -0.95 -0.81 -1.24; O 1.17 -1.21 1.78; O 2.25 0.99 -0.49; O 0.25 1.96 1.67; O -1.09 -2.37 0.27; O -0.64 0.99 -2.42; In -0.08 0.23 2.72; In 2.47 -1.07 -0.64; O 1.04 -1.44 -2.22; O -2.94 -0.09 -0.60; In 1.11 2.10 -2.03; Si -0.30 3.26 0.87; O -1.99 -0.78 2.66; In 0.57 -3.17 1.33", "imaginary_wavenumber_cm⁻¹": 51}, "end": {"hydrogen_is": "H on metal", "hydrogen": [{"nearest_O_Å": 2.271, "its_metals": "In at 1.70 Å (3 O)", "Bader_charge_e": -0.26}]}, "end_over_the_start_eV": {"r²SCAN": 0.38, "HSE06": 0.18, "DD-PBE0": 0.17, "HISS": 0.1, "HSE06, relaxed": 0.16}, "barrier_eV": {"r²SCAN": 0.73, "HSE06": 0.66, "DD-PBE0": 0.66, "HISS": 0.66, "HSE06, relaxed": 0.67}, "barrier's_range_across_methods": {"eV": 0.08, "percent_of_their_mean": 12}, "zero-point_change_eV": 0.01, "other_saddles_that_slow_it": [{"over_r²SCAN's_highest_eV": {"r²SCAN": 0.0, "HSE06": -0.01, "DD-PBE0": -0.01, "HISS": 0.0}, "imaginary_wavenumber_cm⁻¹": 146, "zero-point_change_eV": 0.0, "prefactor_THz": {"100 °C": 25.0, "250 °C": 26.0, "400 °C": 27.0}}], "rates": {"100 °C": {"prefactor_THz": 7.1, "log10_of_the_rate_per_second": {"r²SCAN": 2.8, "HSE06": 3.9, "DD-PBE0": 3.9, "HISS": 3.9, "HSE06, relaxed": 3.7}, "range_in_decades": 1.1, "H's_rate_over_D's": 1.0}, "250 °C": {"prefactor_THz": 8.0, "log10_of_the_rate_per_second": {"r²SCAN": 5.7, "HSE06": 6.5, "DD-PBE0": 6.5, "HISS": 6.5, "HSE06, relaxed": 6.4}, "range_in_decades": 0.8, "H's_rate_over_D's": 1.0}, "400 °C": {"prefactor_THz": 8.5, "log10_of_the_rate_per_second": {"r²SCAN": 7.3, "HSE06": 7.9, "DD-PBE0": 7.9, "HISS": 7.9, "HSE06, relaxed": 7.8}, "range_in_decades": 0.6, "H's_rate_over_D's": 1.0}}, "notes": ["Its rates, and H's over D's (in r²SCAN), count the other saddle given too, while the barrier and the prefactor beside them are those of r²SCAN's highest alone. A height over it is from single points at both saddles, as the search left them, with spin tested only at a narrow gap. Relaxed HSE06 takes HSE06's."]}, {"hop": "H moves among the metals", "saddles_on_the_way": 1, "H_moves_Å": [3.29], "film's_change": {"furthest_move": "O by 1.28 Å", "move_over_0.5_Å": "2 O and 1 In", "bonds_broken": "2 In–O", "bonds_made": "1 In–O"}, "saddle": {"its_unstable_mode_moves_most": "H", "hydrogen": [{"nearest_O_Å": 2.04, "its_metals": "In at 1.70 Å (4 O), In at 2.44 Å (6 O)", "Bader_charge_e": -0.3}], "atoms_within_3.5_Å_of_the_moving_H_xyz": "H 0.00 0.00 0.00; In -0.31 1.53 0.68; O 1.75 -0.34 -0.99; O -2.28 0.33 0.72; In 0.76 -2.16 -0.84; O -0.98 -1.24 -1.87; O 1.79 1.75 1.15; Si -2.23 -1.17 1.37; In 2.81 -0.06 0.81; O -2.06 -2.34 0.20; O -1.18 -1.46 2.57; O -0.54 1.57 2.77; O 0.38 -3.19 1.06; Si -2.30 -2.10 -1.42; O 1.99 -0.94 2.69", "imaginary_wavenumber_cm⁻¹": 361}, "end": {"hydrogen_is": "H on metal", "hydrogen": [{"nearest_O_Å": 2.348, "its_metals": "In at 1.79 Å (5 O), In at 2.23 Å (6 O)", "Bader_charge_e": -0.42}]}, "end_over_the_start_eV": {"r²SCAN": 0.58, "HSE06": 0.5, "DD-PBE0": 0.51, "HISS": 0.53, "HSE06, relaxed": 0.5}, "barrier_eV": {"r²SCAN": 1.01, "HSE06": 0.92, "DD-PBE0": 0.92, "HISS": 0.9, "HSE06, relaxed": 0.92}, "barrier's_range_across_methods": {"eV": 0.11, "percent_of_their_mean": 11}, "zero-point_change_eV": 0.01, "rates": {"100 °C": {"prefactor_THz": 5.4, "log10_of_the_rate_per_second": {"r²SCAN": -0.9, "HSE06": 0.3, "DD-PBE0": 0.3, "HISS": 0.5, "HSE06, relaxed": 0.3}, "range_in_decades": 1.5, "H's_rate_over_D's": 1.3}, "250 °C": {"prefactor_THz": 6.1, "log10_of_the_rate_per_second": {"r²SCAN": 3.1, "HSE06": 3.9, "DD-PBE0": 3.9, "HISS": 4.1, "HSE06, relaxed": 3.9}, "range_in_decades": 1.0, "H's_rate_over_D's": 1.3}, "400 °C": {"prefactor_THz": 6.5, "log10_of_the_rate_per_second": {"r²SCAN": 5.3, "HSE06": 5.9, "DD-PBE0": 5.9, "HISS": 6.1, "HSE06, relaxed": 5.9}, "range_in_decades": 0.8, "H's_rate_over_D's": 1.3}}}]}], "note_on_the_runs": "A run of rough relaxations has up to four, with the time of all and the steps of the longest.", "run_times": ["rough r²SCAN relaxations of a search, in our DFT code, 11 runs (156 atoms): 71 to 1,435 s each on 4 vCPUs (AMD EPYC, Intel Xeon).", "rough r²SCAN bands, with their saddles and descents, in our DFT code, 46 runs (156 atoms): 254 to 9,083 s each on 4 vCPUs (AMD EPYC, Intel Xeon).", "r²SCAN saddle search and single point, in our DFT code, 6 runs (156 atoms): 216 to 414 s each on 8 vCPUs (AMD EPYC, Intel Xeon).", "single points in HSE06, DD-PBE0, HISS, with the search for lower states, in our DFT code, 7 runs (156 atoms): 37 to 64 s each on one H100.", "HSE06 saddle search and single point, in our DFT code, 4 runs (156 atoms): 28 to 51 s each on one H100.", "r²SCAN relaxation and single point, in our DFT code, 5 runs (156 atoms): 325 to 684 s each on 8 vCPUs (Intel Xeon).", "single points in HSE06, DD-PBE0, HISS, with the search for lower states, in our DFT code, 3 runs (156 atoms): 1,076 to 1,671 s each on 16 vCPUs (Intel Xeon).", "HSE06 relaxation and single point, in our DFT code, 3 runs (156 atoms): 484 to 1,186 s each on 16 vCPUs (AMD EPYC, Intel Xeon).", "the whole cell's rough r²SCAN force constants, by finite differences, in our DFT code, 7 runs (156 atoms): 3,237 to 8,771 s each on 16 vCPUs (AMD EPYC, Intel Xeon).", "HSE06 relaxation and single point, in our DFT code, 2 runs (156 atoms): 21 to 23 s each on one H100.", "the whole cell's rough r²SCAN force constants, by finite differences, in our DFT code (156 atoms): 154 s on one H100.", "single points in r²SCAN, HSE06, DD-PBE0, HISS, with the search for lower states, in our DFT code, 2 runs (156 atoms): 48 to 66 s each on one H100."]}